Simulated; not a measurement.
{"formula": "Cu2GeS3", "space_group": "Cmc2_1", "property": "electronic permittivity and Born charges", "method": {"name": "HSE06 perturbation theory, with the ions held, on the structure from r²SCAN", "program": "dft", "known_error": "In our tests of HSE06 on 19 crystals without moments, the electronic permittivity was typically 2% from the measured one, and at worst 35% too low."}, "notes": ["The indices and the reflectance, at normal incidence, hold well below the gap and above the vibrations, and the polarisability is by Clausius and Mossotti's relation. A single permittivity is a mean over directions, and the single index and the reflectance follow from the mean electronic permittivity. The principal indices are listed lowest first, and the birefringence is their spread.", "Tensors have x along a and y in the plane of a and b, and a Born tensor is that of the atom at its site's listed position, with a row for each direction of the field. An element's sites are numbered in the structure's order.", "The structure's stability wasn't tested in HSE06.", "The remaining notes are on the crystal's structure and ground state.", "r²SCAN puts Cu's and Ag's filled d levels too high, so such a compound's gap is typically 0.6 to 1.1 eV too narrow, and can close."], "caution": "Some of these results are doubtful; see the notes after them.", "values": {"electronic_permittivity": 7.75, "refractive_index": 2.78, "principal_refractive_indices": [2.744, 2.744, 2.863], "birefringence": 0.119, "reflectance_below_the_gap": 0.222, "electronic_polarisability_Å3_per_formula_unit": 18.1, "electronic_permittivity_tensor": [[7.53, 0, 0], [0, 7.53, 0], [0, 0, 8.2]], "born_charges_e": [{"site": "Cu", "mean": 0.68, "tensor": [[0.62, 0.03, -0.02], [0.25, 0.69, 0], [-0.18, 0.12, 0.75]]}, {"site": "Ge", "mean": 3.04, "tensor": [[2.86, 0, 0], [0, 2.92, 0.47], [0, -0.3, 3.35]]}, {"site": "S1", "mean": -1.66, "tensor": [[-0.77, 0, 0], [0, -1.82, -1.14], [0, -1.04, -2.38]]}, {"site": "S2", "mean": -1.38, "tensor": [[-1.66, 0.26, 0.25], [0.31, -1.24, -0.17], [0.12, -0.06, -1.23]]}]}, "structure": {"cell": {"a": 11.091, "b": 6.436, "c": 6.15}, "sites": [["Cu", "8b", 0.1643, 0.1651, 0], ["Ge", "4a", 0, 0.3259, 0.476], ["S", "4a", 0, 0.333, 0.8579], ["S", "8b", 0.1668, 0.1692, 0.3702]], "relaxed_in": "r²SCAN", "starting_structure": "a calculated one from the Open Quantum Materials Database"}, "ground_state": {"method": "r²SCAN", "program": "dft", "energy_above_hull_meV_per_atom": 16, "magnetic_order": "none"}, "notes_on_the_results": {"notes": ["Those differ slightly, which adds to the error of any difference between the runs, and can by itself fail a check.", "The field's first k-mesh was too coarse, so HSE06's response is from a finer one.", "Where the gap without exact exchange is narrow or closed, as it is here, HSE06's electronic permittivity can be far off.", "The remaining notes are on the crystal's structure and ground state.", "Another structure of this formula, one from the Materials Project in space group Cc, lies 7 meV per atom below the crystal."]}, "run_times": {"this_property": ["HSE06 single point (12 atoms, 36 k-points): 16 s on 16 vCPUs (AMD EPYC).", "HSE06 DFPT permittivity and Born charges with their ground state (12 atoms, 36 k-points): 9.9 min on 16 vCPUs (AMD EPYC).", "r²SCAN DFPT permittivity and Born charges with their ground state (12 atoms, 36 k-points): 64 s on 16 vCPUs (AMD EPYC).", "r²SCAN DFPT permittivity and Born charges with their ground state (12 atoms, 180 k-points, 576-point k-mesh for the density and further k-points of its own for the field's response): 3.8 min on 16 vCPUs (AMD EPYC).", "HSE06 DFPT permittivity and Born charges with their ground state (12 atoms, 180 k-points, further k-points of its own for the field's response): 21 min on 32 vCPUs (Intel Xeon).", "Together these used 15 vCPU-hours."]}}